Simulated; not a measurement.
{"material": "Li7Ge2", "space_group": "Cmmm (65)", "method": "Plane-wave PAW DFT in our DFT code, on a perfect, fully ordered crystal, which may really be disordered, or stable only at another pressure or temperature. The main method, r²SCAN, relaxed it at 0 K within its space group, and searched its primitive cell for a lower electronic or magnetic state. Its Fermi surface is in r²SCAN, PBEsol, LAK (the meta-GGA of Lebeda, Aschebrock and Kümmel), HSE06 and r²SCAN with spin–orbit coupling, all from that structure and any moments, with no further search. Spin–orbit coupling is left out unless it's named. The interpolated bands were cut into sheets at a row of energies, for a thermal mean at 295 K, and Chambers's formula was summed over the electrons' semiclassical orbits on them, without magnetic breakdown. Except in any section on phonons, the scattering isn't calculated. Every state is assumed to have either the same mean free path λ or the same relaxation time, whose size then cancels from the weak-field Hall coefficient.", "definitions": "The Hall tensor R is that of E = (R B) × J, and is negative for electrons. Its mean is a third of its trace. The Hall density is 1/|eR|, from that mean, and counts the carriers only for a single round pocket. ρλ is the resistivity times an equal path, and its mean is that of the mean conductivity. The Hall mobility is the size of the mean R over the mean resistivity, so in an anisotropic metal it mixes directions. It's left out where the anisotropy is extreme, or puts it above the mobility for every choice of axes. The ballistic conductance is per area of the named plane. x lies along a, y in the plane of a and b, and z at right angles to both.", "tests": "Our tests, as shares of a Hall tensor's largest component (or of 0.5e-10 m³/C, if that is more), for assumed scattering: in the main method, finer meshes and sheets moved about 4,000 metals' tensors at 0 K by a median 0.3%, about one in 100 by over 10%, and the worst by 56%. Our own sum over the triangles stands in for the orbits where the usual sheets failed, where ρλ differs over tenfold between directions, or where the tensors at 0 and 295 K lie very far apart. In PBEsol, VASP with BoltzTraP2 repeated 131 cells of up to 8 atoms within a median 2.5% for equal paths and 5% for equal times, though a tenth were over about 20% off, and the worst 73%. The finer settings moved the mean transverse magnetoresistance at 100 T nm by a median 0.3% of itself and up to 20%, where it's over 0.001%. HSE06's k-mesh is twice as coarse as the others', and neither it nor the phonons' meshes were tested.", "lab_check": "Our Hall coefficients missed their lab check, which was fixed beforehand for equal paths. In 15 nonmagnetic compounds at room temperature, two of them silicides and none an aluminide, the main method's differed from the measured ones by a median 59%, with one sign wrong, and 5 of 14 elements' signs were wrong too. For equal times the compounds' differed by 57%, with no sign wrong. With the phonons' own scattering they differed by 39%, with no sign wrong, in the 14 that gave a value. Most of the measurements are of films or were read off figures, and three doubtful ones were left out. Other studies of three of our worst misses, which we looked for only afterwards, differ from those used by up to tenfold and lie nearer to ours, so these figures may overstate our errors up to twofold.", "series": ["The Ge–Li system: Hall coefficients"], "doubts": ["Some of these results are doubtful; see the notes after them."], "with_the_phonons'_scattering": "Its phonons weren't calculated, so its stability is unchecked too.", "Hall_coefficient_at_295_K_for_assumed_scattering_1e-10_m3_C": {"r²SCAN": {"equal_mean_free_paths": {"field along a": -13.2, "field along b": -10.2, "field along c": 15.0, "mean": -2.8}, "equal_relaxation_times": {"field along a": -7.49, "field along b": 0.031, "field along c": 0.763, "mean": -2.23}}, "PBEsol": {"equal_mean_free_paths": {"field along a": -8.96, "field along b": -9.57, "field along c": 4.74, "mean": -4.6}, "equal_relaxation_times": {"field along a": -6.21, "field along b": -2.07, "field along c": -1.42, "mean": -3.23}}, "LAK": {"equal_mean_free_paths": {"field along a": -13.2, "field along b": -9.58, "field along c": 17.3, "mean": -1.81}, "equal_relaxation_times": {"field along a": -7.51, "field along b": 0.936, "field along c": 1.31, "mean": -1.75}}, "HSE06": {"equal_mean_free_paths": {"field along a": -13.8, "field along b": -8.52, "field along c": 13.1, "mean": -3.1}, "equal_relaxation_times": {"field along a": -7.65, "field along b": 1.97, "field along c": -3.29, "mean": -2.99}}, "r²SCAN with spin–orbit coupling": {"equal_mean_free_paths": {"field along a": -13.1, "field along b": -10.1, "field along c": 15.0, "mean": -2.75}, "equal_relaxation_times": {"field along a": -7.46, "field along b": -0.047, "field along c": 0.793, "mean": -2.24}}}, "its_mean_for_equal_paths": {"sign": "All 5 methods with a value have it negative, though they share that assumption.", "range_across_methods_1e-10_m3_C": 2.79, "as_percent_of_their_mean_size": 93.0}, "from_that_mean": {"r²SCAN": {"sign": "as of electrons", "Hall_density_1e22_per_cm3": 2.23, "Hall_density_per_atom": 0.335, "Hall_mobility_for_each_nm_of_path_cm2_V_s": 0.567}, "PBEsol": {"sign": "as of electrons", "Hall_density_1e22_per_cm3": 1.36, "Hall_density_per_atom": 0.204, "Hall_mobility_for_each_nm_of_path_cm2_V_s": 0.968}, "LAK": {"sign": "as of electrons", "Hall_density_1e22_per_cm3": 3.44, "Hall_density_per_atom": 0.516, "Hall_mobility_for_each_nm_of_path_cm2_V_s": 0.368}, "HSE06": {"sign": "as of electrons", "Hall_density_1e22_per_cm3": 2.01, "Hall_density_per_atom": 0.302, "Hall_mobility_for_each_nm_of_path_cm2_V_s": 0.617}, "r²SCAN with spin–orbit coupling": {"sign": "as of electrons", "Hall_density_1e22_per_cm3": 2.27, "Hall_density_per_atom": 0.341, "Hall_mobility_for_each_nm_of_path_cm2_V_s": 0.556}}, "by_band_in_r²SCAN_for_equal_paths": {"about": "The bands near the Fermi level, upwards in energy, but for those with next to no part. Two that a screw axis sticks together on a face of the zone count as one.", "bands": [{"percent_of_the_conductivity": 0.0, "part_of_the_mean_Hall_coefficient_1e-10_m3_C": 0.011}, {"percent_of_the_conductivity": 45.9, "part_of_the_mean_Hall_coefficient_1e-10_m3_C": -0.199}, {"percent_of_the_conductivity": 54.1, "part_of_the_mean_Hall_coefficient_1e-10_m3_C": -2.62}]}, "magnetoresistance": {"about": "The rise of the resistivity in a field, in % and to no finer than 0.001, for equal paths. It depends only on the field times the path. A mean is over fields and currents along x, y and z. These values have no lab check.", "transverse_mean": {"r²SCAN": {"100 T nm": 0.97, "1000 T nm": 42.0}, "PBEsol": {"100 T nm": 1.2, "1000 T nm": 45.0}, "LAK": {"100 T nm": 0.93, "1000 T nm": 43.0}, "HSE06": {"100 T nm": 0.98, "1000 T nm": 47.0}, "r²SCAN with spin–orbit coupling": {"100 T nm": 0.96, "1000 T nm": 42.0}}, "longitudinal_mean": {"r²SCAN": {"100 T nm": 0.4, "1000 T nm": 19.0}, "PBEsol": {"100 T nm": 0.47, "1000 T nm": 22.0}, "LAK": {"100 T nm": 0.41, "1000 T nm": 19.0}, "HSE06": {"100 T nm": 0.43, "1000 T nm": 21.0}, "r²SCAN with spin–orbit coupling": {"100 T nm": 0.4, "1000 T nm": 19.0}}, "in_r²SCAN_at_100_T_nm": {"field along x": {"current along x": 0.13, "current along y": 1.8, "current along z": 0.089}, "field along y": {"current along x": 1.3, "current along y": 0.99, "current along z": 0.16}, "field along z": {"current along x": 0.5, "current along y": 2.0, "current along z": 0.088}}}, "Fermi_surface": {"r²SCAN": {"rho_lambda_1e-16_ohm_m2": {"along a": 63.2, "along b": 152.0, "along c": 26.1, "mean": 49.4}, "mean_speed_1e5_m_s": 6.17, "ballistic_conductance_1e15_S_m2": {"(001)": 0.221, "(100)": 0.129, "(010)": 0.0643, "(110)": 0.112, "(101)": 0.211, "(011)": 0.214, "(111)": 0.204}}, "PBEsol": {"rho_lambda_1e-16_ohm_m2": {"along a": 60.7, "along b": 137.0, "along c": 25.3, "mean": 47.5}, "mean_speed_1e5_m_s": 5.91, "ballistic_conductance_1e15_S_m2": {"(001)": 0.228, "(100)": 0.132, "(010)": 0.0708, "(110)": 0.117, "(101)": 0.218, "(011)": 0.221, "(111)": 0.211}}, "LAK": {"rho_lambda_1e-16_ohm_m2": {"along a": 62.8, "along b": 150.0, "along c": 26.2, "mean": 49.4}, "mean_speed_1e5_m_s": 6.3, "ballistic_conductance_1e15_S_m2": {"(001)": 0.221, "(100)": 0.13, "(010)": 0.065, "(110)": 0.113, "(101)": 0.21, "(011)": 0.214, "(111)": 0.203}}, "HSE06": {"rho_lambda_1e-16_ohm_m2": {"along a": 60.8, "along b": 165.0, "along c": 26.8, "mean": 50.2}, "mean_speed_1e5_m_s": 6.63, "ballistic_conductance_1e15_S_m2": {"(001)": 0.217, "(100)": 0.131, "(010)": 0.0615, "(110)": 0.114, "(101)": 0.207, "(011)": 0.209, "(111)": 0.199}}, "r²SCAN with spin–orbit coupling": {"rho_lambda_1e-16_ohm_m2": {"along a": 63.3, "along b": 152.0, "along c": 26.0, "mean": 49.3}, "mean_speed_1e5_m_s": 6.16, "ballistic_conductance_1e15_S_m2": {"(001)": 0.222, "(100)": 0.129, "(010)": 0.0644, "(110)": 0.112, "(101)": 0.211, "(011)": 0.214, "(111)": 0.204}}}, "at_0_K": {"Hall_coefficient_1e-10_m3_C": {"r²SCAN": {"equal_mean_free_paths": {"field along a": -13.4, "field along b": -11.1, "field along c": 21.7, "mean": -0.96}, "equal_relaxation_times": {"field along a": -7.5, "field along b": -0.301, "field along c": 1.93, "mean": -1.96}}, "PBEsol": {"equal_mean_free_paths": {"field along a": -10.1, "field along b": -10.2, "field along c": 10.3, "mean": -3.33}, "equal_relaxation_times": {"field along a": -6.39, "field along b": -2.29, "field along c": 1.11, "mean": -2.53}}, "LAK": {"equal_mean_free_paths": {"field along a": -13.5, "field along b": -11.0, "field along c": 20.2, "mean": -1.41}, "equal_relaxation_times": {"field along a": -7.52, "field along b": 0.581, "field along c": 1.76, "mean": -1.73}}, "HSE06": {"equal_mean_free_paths": {"field along a": -13.7, "field along b": -8.35, "field along c": 12.7, "mean": -3.11}, "equal_relaxation_times": {"field along a": -7.68, "field along b": 1.84, "field along c": -3.13, "mean": -2.99}}, "r²SCAN with spin–orbit coupling": {"equal_mean_free_paths": {"field along a": -13.4, "field along b": -11.1, "field along c": 21.7, "mean": -0.928}, "equal_relaxation_times": {"field along a": -7.48, "field along b": -0.38, "field along c": 1.98, "mean": -1.96}}}, "largest_change_of_a_component_with_finer_meshes_and_sheets_in_r²SCAN": {"equal_mean_free_paths": {"1e-10_m3_C": 0.18, "percent_of_the_largest_component": 0.8}, "equal_relaxation_times": {"1e-10_m3_C": 0.22, "percent_of_the_largest_component": 2.9}}}, "copper_calculated_likewise": {"Hall_coefficient_at_295_K_1e-10_m3_C": {"with_the_phonons'_scattering": {"r²SCAN": -0.399, "PBEsol": -0.389, "RPBE": -0.477}, "equal_mean_free_paths": {"r²SCAN": -0.357, "PBEsol": -0.358, "LAK": -0.35, "HSE06": -0.375}, "equal_relaxation_times": {"r²SCAN": -0.452, "PBEsol": -0.453, "LAK": -0.444, "HSE06": -0.472}}, "transverse_magnetoresistance_at_100_T_nm_percent": {"r²SCAN": 0.027, "PBEsol": 0.027, "LAK": 0.027, "HSE06": 0.028}}, "structure_in_r²SCAN": {"conventional_cell": {"lengths_A": [9.1596, 13.1747, 4.4787], "angles_deg": [90.0, 90.0, 90.0]}, "primitive_vectors_A": [[4.5798, -6.5873, 0.0], [4.5798, 6.5873, 0.0], [0.0, 0.0, 4.4787]], "fractional_sites": [["Li", 0.0, 0.0, 0.0], ["Li", 0.5, 0.5, 0.5], ["Li", 0.3395, 0.3395, 0.0], ["Li", 0.6605, 0.6605, 0.0], ["Li", 0.8277, 0.1723, 0.5], ["Li", 0.1723, 0.8277, 0.5], ["Li", 0.0223, 0.3441, 0.0], ["Li", 0.9777, 0.6559, 0.0], ["Li", 0.6559, 0.9777, 0.0], ["Li", 0.3441, 0.0223, 0.0], ["Li", 0.8152, 0.4998, 0.5], ["Li", 0.1848, 0.5002, 0.5], ["Li", 0.5002, 0.1848, 0.5], ["Li", 0.4998, 0.8152, 0.5], ["Ge", 0.154, 0.154, 0.5], ["Ge", 0.846, 0.846, 0.5], ["Ge", 0.6795, 0.3205, 0.0], ["Ge", 0.3205, 0.6795, 0.0]]}, "notes_on_the_results": {"doubts": ["In r²SCAN its ρλ differs 5.8-fold between directions, so a polycrystal's Hall coefficient can lie far from this mean."]}, "run_times": ["r²SCAN relaxation of the crystal, with a search for lower electronic states, in our DFT code (18 atoms): 113 s on 32 vCPUs (AMD EPYC).", "r²SCAN Fermi sheets at 295 K, with their orbits in a magnetic field, in our DFT code (18 atoms): 34 s on 16 vCPUs (AMD EPYC).", "r²SCAN Fermi sheets at 0 K, with their orbits in a magnetic field, in our DFT code, 2 runs (18 atoms): 35 to 96 s each on 16 vCPUs (Intel Xeon).", "PBEsol Fermi sheets at 295 K, with their orbits in a magnetic field, in our DFT code (18 atoms): 50 s on 16 vCPUs (Intel Xeon).", "PBEsol Fermi sheets at 0 K, with their orbits in a magnetic field, in our DFT code (18 atoms): 42 s on 16 vCPUs (Intel Xeon).", "LAK Fermi sheets at 295 K, with their orbits in a magnetic field, in our DFT code (18 atoms): 61 s on 16 vCPUs (Intel Xeon).", "LAK Fermi sheets at 0 K, with their orbits in a magnetic field, in our DFT code (18 atoms): 27 s on 16 vCPUs (AMD EPYC).", "HSE06 Fermi sheets at 295 K, with their orbits in a magnetic field, in our DFT code (18 atoms): 45 s on 16 vCPUs (AMD EPYC).", "HSE06 Fermi sheets at 0 K, with their orbits in a magnetic field, in our DFT code (18 atoms): 39 s on 16 vCPUs (AMD EPYC).", "r²SCAN with spin–orbit coupling Fermi sheets at 295 K, with their orbits in a magnetic field, in our DFT code (18 atoms): 201 s on 16 vCPUs (Intel Xeon).", "r²SCAN with spin–orbit coupling Fermi sheets at 0 K, with their orbits in a magnetic field, in our DFT code (18 atoms): 75 s on 16 vCPUs (AMD EPYC 9755)."]}